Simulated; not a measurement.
{"formula": "Bi12MnO20", "space_group": "C2", "property": "relaxed structure and formation energy", "method": {"name": "r²SCAN+U (U = 1.7 eV on Mn)", "program": "dft", "known_error": "On oxides and halides with a U in our tests, it missed measured formation enthalpies by 0.03 eV per atom and volumes by 1% on average. Its competing phases and elements may have used any of our builds. Put on one zero, their energies agreed within 0.13 meV per atom in nine of ten, but about one magnetic run in fifty ended in another state."}, "notes": ["The values with spin–orbit coupling rest on a further run, with no atom moved and the spins started along c. All the others leave it out. In our tests on four compounds of Pb, formation energies lay 0.12 eV per atom below measured enthalpies on average without the coupling, and 0.03 below with it.", "The hull is built from a list of measured and predicted phases of these elements, in the same method. Most of those were relaxed by a learned potential and then loosely by DFT, which in a few left the potential's cell as it was.", "The energies of the metals with a U, and of O₂, F₂ and Cl₂, each have a shift that is fitted to measured formation enthalpies.", "A label such as Bi1 counts that element's sites, in the structure's order.", "The formation energy is relative to rhombohedral Bi, Mn's fitted energy and O₂'s fitted energy.", "In our tests on oxides, the gap in r²SCAN with a U missed measured ones by 0.5 eV on average, and was about as often too wide as too narrow.", "r²SCAN+U can choose the wrong magnetic order, or give one to a crystal that really has none.", "With a U, an order of the d orbitals can distort a crystal far more than it really does."], "caution": "Some of these results are doubtful; see the notes after them.", "values": {"formation_energy_eV_per_atom": -1.399, "energy_above_hull_meV_per_atom": 23, "band_gap_eV": 1.28, "gap_is_direct": false, "least_direct_gap_eV": 1.33, "density_g_per_cm3": 9.0, "volume_Å3_per_atom": 16.12, "magnetic_order": "ferromagnetic", "kind_of_order_is_decided_in_this_method": false, "net_moment_μB_per_formula_unit": 3.0, "formation_energy_with_spin_orbit_eV_per_atom": -1.244, "band_gap_with_spin_orbit_eV": 1.26, "dimensions_of_bonding": 3, "is_polar": true, "nearest_neighbours_Å": {"Mn–O": 1.75, "Bi–O": 2.07}, "neighbours": {"Bi1, Bi2, Bi3 and Bi4": "5 O (3 at 2.07 to 2.24 and 2 at 2.54 to 2.72 Å) [1 more O at 3.09 to 3.14 Å]", "Bi5": "5 O (3 at 2.08 to 2.23, 1 at 2.53 and 1 at 2.87 Å) [1 more O at 3.08 Å]", "Bi6": "5 O (4 at 2.08 to 2.39 and 1 at 2.71 Å) [1 more O at 3.10 Å]", "Mn": "4 O (2 at 1.75 and 2 at 1.82 Å) [MnO₄ tetrahedron, angles 105 to 125°]", "O1": "3 Bi (1 at 2.07, 1 at 2.31 and 1 at 2.54 Å)", "O2 and O6": "3 Bi (2 at 2.08 to 2.22 and 1 at 2.63 to 2.71 Å, the nearest two 120 to 121° apart)", "O3 and O4": "1 Mn at 1.75 to 1.82 Å and 3 Bi at 2.39 to 2.87 Å", "O5, O9 and O10": "3 Bi (2 at 2.08 to 2.22 and 1 at 2.53 to 2.63 Å, the nearest two 120 to 121° apart)", "O7 and O8": "3 Bi at 2.20 to 2.24 Å"}, "shortest_distances_of_other_pairs_Å": {"Bi–Bi": 3.61, "Bi–Mn": 3.67}, "lowest_mixture_of_other_formulas": [{"formula": "Bi2O3", "space_group": "P2_1/c", "share_of_atoms": 0.849, "formation_energy_eV_per_atom": -1.373, "structure_is_from": "the Materials Project"}, {"formula": "Bi3Mn3O11", "space_group": "Pn-3", "share_of_atoms": 0.103, "formation_energy_eV_per_atom": -1.637, "structure_is_by_analogy": true}, {"formula": "BiMn2O5", "space_group": "Pbam", "share_of_atoms": 0.049, "formation_energy_eV_per_atom": -1.814, "structure_is_from": "the Materials Project"}], "energy_above_that_mixture_meV_per_atom": 23}, "measured": ["The calculation began from the structure of COD 4030660 (European Journal of Solid State and Inorganic Chemistry 31, 409, 1994).", "Measured on MnBi12O20 (I23): volume 16.22 Å³/atom (293 K, diffraction)."], "structure": {"cell": {"a": 14.441, "b": 10.194, "c": 10.191, "beta": 134.83}, "sites": [["Bi", "4c", 0.0167, 0, 0.3354], ["Bi", "4c", 0.019, 0.648, 0.7005], ["Bi", "4c", 0.1744, 0.3089, 0.8511], ["Bi", "4c", 0.1761, 0.1439, 0.1942], ["Bi", "4c", 0.1786, 0.5048, 0.1616], ["Bi", "4c", 0.1881, 0.343, 0.5124], ["Mn", "2a", 0, 0.8256, 0], ["O", "4c", 0.0092, 0.4593, 0.258], ["O", "4c", 0.014, 0.1892, 0.7645], ["O", "4c", 0.0999, 0.9261, 0.0028], ["O", "4c", 0.1093, 0.7437, 0.2239], ["O", "4c", 0.1312, 0.071, 0.6204], ["O", "4c", 0.1351, 0.5761, 0.6473], ["O", "4c", 0.1955, 0.6336, 0.002], ["O", "4c", 0.197, 0.0244, 0.3955], ["O", "4c", 0.2463, 0.3166, 0.3765], ["O", "4c", 0.2457, 0.3399, 0.1115]], "relaxed_in": "r²SCAN+U (U = 1.7 eV on Mn)", "before_relaxation": {"source": "a measured one from the Crystallography Open Database", "space_group": "I23", "cell": {"a": 10.23}, "sites": [["Bi", "24f", 0.0174, 0.1777, 0.3186], ["Mn", "2a", 0, 0, 0], ["O", "8c", 0.184, 0.184, 0.184], ["O", "8c", 0.392, 0.392, 0.392], ["O", "24f", 0.012, 0.373, 0.756]]}}, "notes_on_the_results": {"notes": ["DFT reaches this structure both by itself and after a learned potential has taken the relaxation's first steps. No distortion of lower symmetry was looked for, except any that an order of spins or orbitals brings, so the crystal may be unstable against one.", "Another state ties with parallel spins, which are shown by convention.", "An atom of Mn has a shortest bond of 1.75 Å, against 1.91 in the starting structure. So it may have ended in a lower spin state than the real crystal's, and then the structure, moments and gap aren't the real one's.", "The crystal's relaxation began in space group I23 with 33 atoms in the primitive cell, and didn't keep that symmetry.", "Through its 5 O, each Bi shares an edge with 1 Bi, and corners with 8 Bi (Bi–O–Bi 100 to 121°) and 1 Mn. Through its 4 O, Mn shares corners with 12 Bi.", "No other structure of this formula was found to lie lower.", "The magnetic order is undecided, since the lowest states are too close to rank with confidence. The spins lie 8.8 Å or more apart and hardly couple, so they would be paramagnetic at all but the lowest temperatures.", "The gap depends on the order: in r²SCAN+U and on the same k-points, another state, with opposed spins and no net moment, has a gap that is 0.06 eV wider.", "Occupations of the d shells' natural orbitals, out of 1 for each spin, with U = 1.7 eV on Mn: Mn, majority 0.99 × 2, 0.98, 0.48, 0.47 and minority 0.30, 0.29, 0.22, 0.17, 0.16.", "The electrons with a U may settle in several states, and this is the lowest that a search found in this cell. The orbitals with a U have less symmetry than the starting structure, and the atoms were free to follow.", "The band gap is indirect, from the zone-boundary point k = (1, 0, 0) to the zone-boundary point k = (0, 0, 0.5). Both edges of the gap belong to the majority spin. The least direct gap within one spin lies at Γ. Here k is in the reciprocal axes of the conventional cell."]}, "run_times": {"relaxation_and_ground_state": ["The learned potential PET-OMat, first guess at the structure, which DFT may not use (33 atoms): 11 s on 4 vCPUs (Intel Xeon).", "r²SCAN+U single point, 6 runs (33 atoms, 3×3×3 k-mesh, spin-polarised): 40 s to 2.1 min each on 4 vCPUs (AMD EPYC), summing to 9.3 min.", "r²SCAN+U single point (33 atoms, 3×3×3 k-mesh, spin-polarised): 43 s on 16 vCPUs (AMD EPYC).", "r²SCAN+U search for the lowest filling of the orbitals, 3 runs (33 atoms, spin-polarised, light settings): from 37 s (8 k-points) to 5.2 min (2×2×2 k-mesh) on 16 vCPUs, summing to 8.7 min.", "r²SCAN+U search for the lowest filling of the orbitals, 2 runs (33 atoms, 4 k-points, spin-polarised, light settings): 2.0 to 2.8 min each on 4 vCPUs (AMD EPYC).", "r²SCAN+U single point, 2 runs (33 atoms, 3×3×3 k-mesh, spin-polarised): 50 to 88 s each on 4 vCPUs (AMD EPYC).", "r²SCAN+U single point, 14 runs: from 23 s (33 atoms, 24 k-points, spin-polarised) to 1.7 min (33 atoms, 3×3×3 k-mesh, spin-polarised) on 16 vCPUs, summing to 9.8 min.", "r²SCAN+U relaxation, 7 runs (spin-polarised): from 32 s (33 atoms, 32 k-points, 2 steps) to 3.6 min (66 atoms, 60 k-points, 2 steps) on 16 vCPUs (AMD EPYC), summing to 15 min.", "r²SCAN+U single point, 3 runs (33 atoms, spin-polarised): from 27 s (18 k-points, light settings) to 36 s (24 k-points) on 16 vCPUs (Intel Xeon), summing to 91 s.", "r²SCAN+U relaxation (33 atoms, 24 k-points, spin-polarised, 7 steps): 2.0 min on 16 vCPUs (Intel Xeon).", "r²SCAN+U single point with band energies, 3 runs (33 atoms, spin-polarised): from 55 s (18 k-points, bands at 19 k-points) to 4.2 min (120 k-points, bands at 120 k-points) on 16 vCPUs (AMD EPYC), summing to 8.1 min.", "r²SCAN+U+SOC single point with band energies (33 atoms, 18 k-points, bands at 19 k-points): 7.6 min on 16 vCPUs (AMD EPYC).", "Together these used 15 vCPU-hours."]}}